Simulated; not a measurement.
{"fragment": "Al(N(CH3)2)2Br", "formula": "AlC4H12N2Br", "face": "Al₃Sc(111)", "about": "Part of a network of reactions for the thermal atomic layer deposition of Al3Sc on itself. The slab was cut from the crystal at rev-vdW-DF2's lattice (a = 4.094 Å), and is 7.3 Å thick, with its lowest 50% of atoms held and Al and Sc outermost. In rev-vdW-DF2 it had the lowest surface energy of 9 endings of 5 low-index faces that aren't polar, each in its smallest cell, at chemical potentials midway between those of the film's equilibria with its two neighbouring solids. In rev-vdW-DF2's tests of this slab with Cl, CO and an adatom, a finer k-mesh than the energies' moved an energy of adsorption by up to 0.03 eV (2.3%), a wider cell (where the site was the same) by 0.04 eV (2.8%), and more held layers by 0.11 eV (7.6%), where the percentages are of those energies' mean size.", "method": "Plane-wave PAW DFT. rev-vdW-DF2 made the structures and vibrations, from starts that learned potentials proposed, and r²SCAN+rVV10, optB88-vdW and RPBE are single points on those structures. optB88-vdW is close kin to rev-vdW-DF2, so their agreement shows little, and RPBE has no dispersion, so it binds large fragments too weakly. A star marks what is adsorbed. Each fragment is alone in its cell on a clean face, where a film that grows is crowded and rough. Energies are electronic, with no zero-point energy unless they say so. The slab is Al48Sc16, with its lowest 32 atoms held, in a cell of 1.16 nm² by 25 Å, with a dipole correction. Its k-mesh is 2×2 shifted for structures and 3×3 shifted for energies, which are extrapolated from a Gaussian smearing of 0.2 eV. Each energy had a search for lower electronic states. rev-vdW-DF2's also tested for a magnet, and the other methods have spin only where it found one. Free molecules and solids were relaxed in rev-vdW-DF2 too, in cells and meshes of their own, and each method has one cutoff for them and the slab. Atoms count as bonded within 1.22 times the sum of their covalent radii plus 0.1 Å, and hollows of different stacking aren't told apart. Wavenumbers are with the slab held still, so by the reduced mass the stretch of a bond to one of its atoms is too low, by up to about half where that atom is much the lighter.", "search": "The learned potential PET-MAD relaxed 112 starts, which were made by docking it at random sites. It then tried 96 changes to the lowest. Another learned potential relaxed 144 more starts. DFT relaxed 5 of the proposed structures.", "known_errors": ["Against 9 binding energies of H, O and small molecules on Ru, Rh and Ir, derived from measurements, the mean absolute error was 0.33 eV (29% of the mean size) in rev-vdW-DF2, 0.49 (43%) in r²SCAN+rVV10, 0.33 (29%) in optB88-vdW and 0.29 (25%) in RPBE. In rev-vdW-DF2, all of them were too strong. RPBE's error is mostly that of NH₃ and two alkanes, which it binds too weakly or not at all. In rev-vdW-DF2, 7 differences between them of over 0.2 eV (0.61 on average) were 25% off, and 100% had the right sign. So rev-vdW-DF2 missed our pass mark (0.2 eV and 25%, with differences under 50% off and 85% right in sign). Trends between faces are barely tested. No measured case had a halogen, a precursor or a large ligand, or was on Mo or a compound.", "In all 26 whole reactions that were checked against tabulated enthalpies (of metal halides, carbonyls and RuO₄), all four methods put the way from the gaseous precursor to the film too far uphill, by a mean 1.6 to 1.9 eV a molecule (47% to 57% of the mean size). Their spread doesn't show this error, and how it's shared among the steps is unknown.", "A random 75 early fragments were searched again, about three times as hard and from another seed. In rev-vdW-DF2 that found a state over 0.1 eV lower (3% of a mean formation energy) in 6 of them, by at most 0.8 eV. The larger ones among them had had about 50 to 65 starts on PET-MAD, where later ones have 112."], "first_starts_that_became_something_else_on_PET-MAD": {"Al(N(CH3)2)2* + Br*": 3, "Al(N(CH3)2)Br* + N(CH3)2*": 1}, "adsorption_energy_eV": {"reaction": "Al(N(CH3)2)2Br(g) → Al(N(CH3)2)2Br*", "rev-vdW-DF2": -2.15, "r²SCAN+rVV10": -2.25, "optB88-vdW": -2.25, "RPBE": -0.57, "range": "1.68 eV, 93% of their mean size (0.10 eV without RPBE)", "signs": "agree"}, "formation_energy_eV": {"reaction": "Al(solid) + HBr(g) + 4 CH4(g) + 2 NH3(g) → Al(N(CH3)2)2Br* + 5.5 H2(g)", "rev-vdW-DF2": 0.04, "r²SCAN+rVV10": 0.38, "optB88-vdW": -0.37, "RPBE": 2.63, "range": "3.00 eV, 351% of their mean size (0.75 eV without RPBE)", "signs": "differ"}, "desorption": {"about": "Whole, by detailed balance with an ideal gas, assuming that every collision sticks with no barrier, on 15 sites a nm². It may react sooner. The adsorbate's atoms vibrate harmonically on a rigid slab, with imaginary modes and those under 50 cm⁻¹ raised to that, which understates the entropy of what is loosely bound.", "°C": [200, 300, 400], "rev-vdW-DF2_zero_point_change_on_adsorbing_eV": 0.04, "free_energy_of_adsorption_at_10_Pa_eV": {"rev-vdW-DF2": [-0.59, -0.27, 0.04], "r²SCAN+rVV10": [-0.69, -0.37, -0.06], "optB88-vdW": [-0.68, -0.37, -0.05]}, "log10_rate_constant_per_s": {"rev-vdW-DF2": [-2.5, 1.3, 4.0], "r²SCAN+rVV10": [-3.6, 0.4, 3.2], "optB88-vdW": [-3.5, 0.5, 3.3], "range": [1.1, 0.9, 0.8]}, "unbound_at_this_structure_or_too_weakly_bound_for_a_rate_in": ["RPBE"]}, "in_rev-vdW-DF2": {"bonded": "Al to 2 Al and 1 Sc; N to 1 Sc; N to 1 Al", "bonds_to_the_slab_Å": {"Al1–Al(s)": [2.71, 2.87], "Al1–Sc(s)": [2.95], "N7–Sc(s)": [2.38], "N16–Al(s)": [2.1]}, "own_bonds_Å": {"Al1–Br2": 2.33, "Al1–N7": 1.91, "C3–N7": 1.48, "N7–C8": 1.48, "Al1–N16": 1.94, "C12–N16": 1.48, "N16–C17": 1.48}, "bader_charge_e": -0.74, "bader_charges_e": {"Al1": 1.79, "Br2": -0.78, "C3": 0.31, "N7": -1.4, "C8": 0.29, "C12": 0.29, "N16": -1.5, "C17": 0.29}, "work_function_eV": {"clean": 4.43, "with_it": 4.19}, "d_band_centre_of_the_bonded_atoms_when_clean_eV": 1.95, "largest_move_of_a_slab_atom_Å": 0.36, "wavenumbers_cm-1": "31 36 69 77 126 127 152 166 174 180 191 214 234 244 296 300 315 343 360 395 416 443 526 562 886 894 1012 1016 1068 1074 1080 1087 1123 1128 1198 1200 1380 1384 1402 1409 1409 1414 1420 1428 1432 1443 1448 1454 2865 2866 2872 2900 2919 2925 2944 2953 2974 2990 3010 3032", "poses_and_their_eV_above_it_on_the_structures_mesh": [["Al to 2 Al and 1 Sc; N to 1 Sc; N to 1 Al", 0.0], ["Al to 2 Al and 1 Sc; N to 1 Al; N to 1 Sc", 0.01], ["Al to 2 Al and 1 Sc; N to 1 Al; N to 1 Sc", 0.04], ["Al to 2 Al and 1 Sc; Br to 1 Sc; N to 1 Al", 0.13], ["Al to 2 Al and 1 Sc; Br to 1 Al and 1 Sc; N to 1 Sc", 0.23]], "structure_Å": "Al1 0.00 0.00 2.35; Br2 -1.40 -0.80 4.03; C3 2.88 -0.22 3.05; H4 3.13 0.76 2.60; H5 3.77 -0.87 2.92; H6 2.71 -0.08 4.13; N7 1.72 -0.83 2.38; C8 1.60 -2.20 2.94; H9 0.70 -2.71 2.56; H10 1.52 -2.17 4.04; H11 2.48 -2.80 2.66; C12 1.11 2.63 3.15; H13 0.97 3.72 3.08; H14 2.09 2.40 2.71; H15 1.11 2.35 4.22; N16 0.02 1.94 2.43; C17 -1.25 2.49 2.94; H18 -2.12 1.96 2.52; H19 -1.34 3.57 2.67; H20 -1.30 2.41 4.04; Sc(s) 1.69 -0.61 0.02; Al(s) -1.23 -0.60 0.00; Al(s) 0.26 2.04 0.34"}, "run_times": ["a search for a fragment's poses with the learned potential PET-MAD (84 atoms): 739 s on 16 vCPUs (AMD EPYC).", "relaxations with a learned potential, and not DFT (84 atoms): 31 s on one shared H100.", "rev-vdW-DF2 relaxation of a slab, 6 runs (64 to 84 atoms): 17 to 280 s each on 16 vCPUs (AMD EPYC, Intel Xeon).", "rev-vdW-DF2 single point on a slab, with a search for lower electronic states, 3 runs (64 to 84 atoms): 14 to 667 s each on 16 vCPUs (AMD EPYC, Intel Xeon).", "r²SCAN+rVV10 single point on a slab, with a search for lower electronic states, 2 runs (64 to 84 atoms): 59 to 636 s each on 16 vCPUs (AMD EPYC, Intel Xeon).", "optB88-vdW single point on a slab, with a search for lower electronic states, 2 runs (64 to 84 atoms): 23 to 169 s each on 16 vCPUs (AMD EPYC, Intel Xeon).", "RPBE single point on a slab, with a search for lower electronic states, 2 runs (64 to 84 atoms): 12 to 34 s each on 16 vCPUs (AMD EPYC).", "rev-vdW-DF2 force constants of an adsorbate by finite differences in the DFT code, 4 runs (84 atoms): 600 to 1,060 s each on 16 vCPUs (AMD EPYC, Intel Xeon)."]}